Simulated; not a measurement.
{"formula": "Fe2PdSe4", "space_group": "C2/m", "property": "relaxed structure and formation energy", "method": {"name": "r²SCAN", "program": "dft", "known_error": "On magnetic metals in our tests, it missed measured formation enthalpies by 0.08 eV per atom and volumes by 2% on average. Its competing phases and elements may have used any of our builds. Put on one zero, their energies agreed within 0.13 meV per atom in nine of ten, but about one magnetic run in fifty ended in another state."}, "notes": ["A learned potential took the relaxation's first steps, and DFT finished it. No distortion of lower symmetry was looked for, except any that an order of spins or orbitals brings, so the crystal may be unstable against one.", "The hull is built from a list of measured and predicted phases of these elements, in the same method. Most of those were relaxed by a learned potential and then loosely by DFT, which in a few left the potential's cell as it was.", "In our tests the cohesive energies of 22 transition metals missed by 0.4 eV per atom on average, and a compound carries its elements' errors in proportion.", "The states at the Fermi level are averaged over about 0.1 eV.", "A label such as Se1 counts that element's sites, in the structure's order.", "Our list of phases has no other structure of this formula, so none was compared.", "Without a U, r²SCAN can turn an insulating sulfide or selenide with moments into a metal, as r²SCAN did GaV₄S₈ in our tests, though most such metals had no gap in HSE06 either.", "r²SCAN can give a metal moments that are too large, or that the real one lacks, and can choose the wrong order."], "values": {"formation_energy_eV_per_atom": -0.319, "energy_above_hull_meV_per_atom": 82, "cohesive_energy_eV_per_atom": 3.68, "band_gap_eV": 0.0, "states_at_fermi_level_per_eV_per_atom": 0.61, "unenhanced_sommerfeld_coefficient_mJ_per_K2_per_mol_of_atoms": 1.43, "density_g_per_cm3": 6.64, "volume_Å3_per_atom": 19.08, "magnetic_order": "antiferromagnetic", "kind_of_order_is_decided_in_this_method": true, "net_moment_μB_per_formula_unit": 0.0, "dimensions_of_bonding": 3, "is_polar": false, "nearest_neighbours_Å": {"Fe–Se": 2.43, "Pd–Se": 2.58}, "neighbours": {"Fe": "6 Se at 2.43 to 2.65 Å [FeSe₆ octahedron, angles 75 to 100°]", "Pd": "6 Se (2 at 2.58 and 4 at 2.63 Å) [PdSe₆ octahedron]", "Se1": "3 Fe (1 at 2.43 and 2 at 2.48 Å) and 1 Pd at 2.58 Å", "Se2": "2 Pd at 2.63 Å and 3 Fe (1 at 2.63 and 2 at 2.65 Å)"}, "shortest_distances_of_other_pairs_Å": {"Fe–Pd": 3.05, "Fe–Fe": 3.15, "Pd–Pd": 3.63}, "lowest_mixture_of_other_formulas": [{"formula": "Fe4Se5", "space_group": "P4/n", "share_of_atoms": 0.643, "formation_energy_eV_per_atom": -0.429, "structure_is_from": "our own calculations"}, {"formula": "PdSe2", "space_group": "Pbca", "share_of_atoms": 0.214, "formation_energy_eV_per_atom": -0.325, "structure_is_from": "the Materials Project"}, {"formula": "PdSe", "space_group": "P4_2/m", "share_of_atoms": 0.143, "formation_energy_eV_per_atom": -0.389, "structure_is_from": "the Materials Project"}], "energy_above_that_mixture_meV_per_atom": 82}, "structure": {"cell": {"a": 12.907, "b": 3.63, "c": 6.334, "beta": 115.83}, "sites": [["Fe", "4i", 0.2594, 0, 0.3054], ["Pd", "2a", 0, 0, 0], ["Se", "4i", 0.1132, 0, 0.4508], ["Se", "4i", 0.3565, 0, 0.0159]], "relaxed_in": "r²SCAN", "before_relaxation": {"source": "a calculated one from the Alexandria database", "space_group": "C2/m", "cell": {"a": 13.276, "b": 3.5, "c": 5.816, "beta": 114.54}, "sites": [["Fe", "4i", 0.2533, 0, 0.3137], ["Pd", "2a", 0, 0, 0], ["Se", "4i", 0.1225, 0, 0.4773], ["Se", "4i", 0.346, 0, 0.0024]]}}, "notes_on_the_results": {"notes": ["Through its 6 Se, Fe shares a face with 1 Pd, edges with 6 Fe, and corners with 6 Pd. Through its 6 Se, Pd shares faces with 2 Fe, edges with 2 Pd, and corners with 12 Fe.", "The formation energy is relative to ferromagnetic bcc Fe, fcc Pd (ferromagnetic in r²SCAN, unlike the real metal; the moments lower that metal by about 10 meV per Pd atom) and trigonal Se."]}, "run_times": {"relaxation_and_ground_state": ["The learned potential PET-OMat, first guess at the structure, which DFT may not use (7 atoms): 8 s on 4 vCPUs (AMD EPYC).", "r²SCAN single point, 3 runs (7 atoms): from 14 s (64 k-points, spin-polarised) to 16 s (384 k-points, light settings) on 4 vCPUs, summing to 45 s.", "r²SCAN single point, 27 runs (spin-polarised): from 11 s (7 atoms, 384 k-points, light settings) to 36 s (14 atoms, 384 k-points) on 16 vCPUs, summing to 8.9 min.", "r²SCAN relaxation, 5 runs (spin-polarised): from 33 s (14 atoms, 144 k-points, 7 steps) to 52 s (7 atoms, 288 k-points, 12 steps) on 16 vCPUs (AMD EPYC), summing to 3.4 min.", "r²SCAN single point with band energies (14 atoms, 384 k-points, bands at 260 k-points, spin-polarised): 74 s on 16 vCPUs (AMD EPYC).", "Together these used 3.7 vCPU-hours."]}}